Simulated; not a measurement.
{"formula": "Cs3BaPb2Br9", "space_group": "P-3m1", "property": "relaxed structure and formation energy", "method": {"name": "r²SCAN+rVV10", "program": "dft"}, "notes": ["A learned potential took the relaxation's first steps, and DFT finished it. No distortion of lower symmetry was looked for, except any that an order of spins or orbitals brings, so the crystal may be unstable against one.", "The values with spin–orbit coupling rest on a further run, with no atom moved. All the others leave it out. In our tests on four compounds of Pb, formation energies lay 0.12 eV per atom below measured enthalpies on average without the coupling, and 0.03 below with it.", "The hull is built from a list of measured and predicted phases of these elements, in the same method. Most of those were relaxed by a learned potential and then loosely by DFT, which in a few left the potential's cell as it was.", "Without spin–orbit coupling, which lowers free atoms of Tl, Pb, Bi and Po, the cohesive energy is too high.", "A label such as Cs1 counts that element's sites, in the structure's order.", "The formation energy is relative to bcc Cs, bcc Ba, fcc Pb and solid Br₂.", "Our list of phases has no other structure of this formula, so none was compared.", "Without spin–orbit coupling, the gap in r²SCAN+rVV10 of a halide of Tl or Pb is typically about 10% too narrow.", "With spin–orbit coupling a gap in r²SCAN+rVV10 is usually too narrow, so it needn't be nearer the real one than the gap without."], "values": {"formation_energy_eV_per_atom": -1.71, "energy_above_hull_meV_per_atom": 72, "cohesive_energy_eV_per_atom": 3.32, "band_gap_eV": 3.3, "gap_is_direct": true, "least_direct_gap_eV": 3.3, "density_g_per_cm3": 4.25, "volume_Å3_per_atom": 43.53, "magnetic_order": "none", "formation_energy_with_spin_orbit_eV_per_atom": -1.671, "band_gap_with_spin_orbit_eV": 2.37, "least_direct_gap_with_spin_orbit_eV": 2.37, "dimensions_of_bonding": 3, "is_polar": false, "nearest_neighbours_Å": {"Pb–Br": 2.93, "Ba–Br": 3.13, "Cs–Br": 3.81}, "neighbours": {"Cs1": "12 Br (6 at 4.12 and 6 at 4.16 Å) [CsBr₁₂ cuboctahedron]", "Cs2": "9 Br (3 at 3.81 and 6 at 4.19 Å)", "Ba": "6 Br at 3.13 Å [BaBr₆ octahedron, angles 81 to 99°]", "Pb": "6 Br (3 at 2.93 and 3 at 2.99 Å) [PbBr₆ octahedron]", "Br1": "2 Pb at 2.99 Å (180° apart) and 4 Cs (2 at 3.81 and 2 at 4.16 Å)", "Br2": "1 Pb at 2.93 Å, 1 Ba at 3.13 Å and 3 Cs (1 at 4.12 and 2 at 4.19 Å)"}, "lowest_mixture_of_other_formulas": [{"formula": "CsPbBr3", "space_group": "Pnma", "share_of_atoms": 0.611, "formation_energy_eV_per_atom": -1.491, "structure_is_from": "the Materials Project"}, {"formula": "CsBa2Br5", "space_group": "P2_1/c", "share_of_atoms": 0.267, "formation_energy_eV_per_atom": -2.438, "structure_is_from": "the Materials Project"}, {"formula": "Cs4PbBr6", "space_group": "R-3c", "share_of_atoms": 0.122, "formation_energy_eV_per_atom": -1.802, "structure_is_from": "the Materials Project"}], "energy_above_that_mixture_meV_per_atom": 72}, "structure": {"cell": {"a": 8.325, "c": 10.876}, "sites": [["Cs", "1a", 0, 0, 0], ["Cs", "2d", "1/3", "2/3", 0.2714], ["Ba", "1b", 0, 0, 0.5], ["Pb", "2d", "1/3", "2/3", 0.8359], ["Br", "3e", 0.5, 0, 0], ["Br", "6i", 0.1633, 0.8367, 0.689]], "relaxed_in": "r²SCAN+rVV10", "before_relaxation": {"source": "a calculated one from the Alexandria database", "space_group": "P-3m1", "cell": {"a": 8.526, "c": 10.99}, "sites": [["Cs", "1a", 0, 0, 0], ["Cs", "2d", "1/3", "2/3", 0.2694], ["Ba", "1b", 0, 0, 0.5], ["Pb", "2d", "1/3", "2/3", 0.8343], ["Br", "3e", 0.5, 0, 0], ["Br", "6i", 0.1652, 0.8348, 0.6859]]}}, "notes_on_the_results": {"notes": ["Through its 6 Br, Ba shares corners with 6 Pb. Through its 6 Br, Pb shares corners with 3 Ba and 3 Pb (Pb–Br–Pb 180°). That count leaves out Cs.", "No moments survive from a start with parallel spins.", "The band gap is direct, at Γ."], "on_the_method": {"known_error": "On compounds with a large volume per atom in our tests, it missed measured formation enthalpies by 0.06 eV per atom and volumes by 1.7% on average. Its competing phases and elements may have used any of our builds. Put on one zero, their energies agreed within 0.13 meV per atom in nine of ten, but about one magnetic run in fifty ended in another state."}}, "run_times": {"relaxation_and_ground_state": ["The learned potential PET-MAD, first guess at the structure, which DFT may not use (15 atoms): 13 s on 4 vCPUs (AMD EPYC).", "r²SCAN+rVV10 single point, 2 runs (15 atoms, 18 k-points): 19 s and 20 s (spin-polarised) on 4 vCPUs (Intel Xeon).", "r²SCAN+rVV10 relaxation, 2 runs (15 atoms): 15 s (18 k-points, 6 steps) and 18 s (72 k-points, 2 steps) on 16 vCPUs (Intel Xeon).", "r²SCAN+rVV10 single point with band energies (15 atoms, 18 k-points, bands at 35 k-points): 12 s on 16 vCPUs (Intel Xeon).", "r²SCAN+rVV10 single point with band energies (15 atoms, 18 k-points, bands at 4 k-points): 15 s on 4 vCPUs (Intel Xeon).", "r²SCAN+rVV10+SOC single point with band energies, 2 runs (15 atoms, 18 k-points): 21 s (with a search for the band edges over many further k-points) and 25 s (bands at 7 k-points) on 16 vCPUs (Intel Xeon).", "Together these used 29 vCPU-minutes."]}}